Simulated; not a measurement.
{"formula": "BeZnSn2As4", "space_group": "I-42m", "property": "spin–orbit splittings at the band edges", "method": {"name": "r²SCAN with spin–orbit coupling", "program": "dft", "known_error": "In our tests on 11 semiconductors with no atom heavier than tellurium, r²SCAN's split-off energies were typically 5% under the measured ones (in Carrier and Wei, arXiv:cond-mat/0403409), while its gaps are usually too narrow, and its spin splittings have had only one test against measurement (Sakano et al., arXiv:1205.3005)."}, "notes": ["The bands, and so the gap, were made self-consistent with spin–orbit coupling, with no atom moved.", "Coordinates of k are in the reciprocal axes of the conventional cell.", "The remaining notes are on the crystal's structure and ground state.", "With spin–orbit coupling a gap in r²SCAN is usually too narrow, so it needn't be nearer the real one than the gap without."], "caution": "Some of these results are doubtful; see the notes after them.", "structure": {"cell": {"a": 5.781, "c": 11.359}, "sites": [["Be", "2a", 0, 0, 0], ["Zn", "2b", 0, 0, 0.5], ["Sn", "4d", 0, 0.5, 0.25], ["As", "8i", 0.2364, 0.2364, 0.1066]], "relaxed_in": "r²SCAN", "starting_structure": "a calculated one from the Alexandria database"}, "values": {"r²SCAN_gap_without_the_coupling_eV": 0.47, "r²SCAN_gap_with_the_coupling_eV": 0.37, "valence_top_at": "Γ", "conduction_bottom_at": "near k = (0.5, 0.5, 0)", "valence_spin_splitting_meV": 0, "valence_spin_splitting_coefficient_α_eV_Å": 0.14, "conduction_spin_splitting_meV": 2, "conduction_spin_splitting_coefficient_α_eV_Å": 0.25}, "ground_state": {"method": "r²SCAN", "program": "dft", "energy_above_hull_meV_per_atom": 4, "magnetic_order": "none"}, "notes_on_the_results": {"notes": ["r²SCAN's gap with the coupling, 0.37 eV, is well under HSE06's with spin–orbit coupling, 0.68, which can make the spin splittings many times too large.", "Without the coupling, the valence edge at Γ has three levels within 335 meV. With it, the second pair of levels there lies 141 meV lower than the first, and the third 523 meV lower. The closest fit to one threefold level has a split-off energy of 328 meV. That doesn't count as a value, since levels so far apart may be unrelated, and fit by chance.", "Without the coupling, the conduction edge isn't a threefold level that lies clear of the other bands, so it gets no split-off energy.", "Spins at the valence edge: the band's two branches lie within 1 meV of each other. Near Γ they part by 2αk, with a linear coefficient α of 0.14 eV Å across [0 0 1] and next to nothing along it. The two branches carry next to no spin.", "Spins at the conduction edge: the band's two branches lie 1.9 meV apart. The edge lies 0.004 Å⁻¹ from the zone-boundary point k = (0.5, 0.5, 0), where time reversal makes them meet, and under 1 meV lower than the band there. Near that point they part by 2αk, with a linear coefficient α of 0.25 eV Å across [0 0 1] and next to nothing along it. The spins circle round the point at right angles to k, in Rashba's pattern. Their component along any one axis makes up at most 51% of their squared length, with each direction of k weighted by its splitting squared. By the same measure, Rashba's pattern makes up 100%.", "The remaining notes are on the crystal's structure and ground state.", "In r²SCAN, a gap as narrow as this crystal's is often half the real one, or less."]}, "run_times": {"this_property": ["r²SCAN+SOC single point with band energies (8 atoms, 75 k-points, with a search for the band edges over many further k-points): 65 s on 16 vCPUs (AMD EPYC)."]}}